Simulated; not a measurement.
{"formula": "Mn2Ge3O8", "space_group": "C2/m", "property": "band gap", "method": {"name": "HSE06, without phonons or spin–orbit coupling", "program": "dft", "known_error": "In our tests on eight chalcogenides of divalent manganese, HSE06 missed the measured gap by 0.3 eV on average, and was about 1 eV too narrow in the one oxide."}, "notes": ["Whether the gap is direct is judged in the zone of the magnetic cell, which is twice as large as the crystal's primitive cell and folds its bands.", "Excitations within a partly filled d shell can absorb light far below this gap.", "The remaining notes are on the crystal's structure and ground state.", "r²SCAN+U can choose the wrong magnetic order, or give one to a crystal that really has none."], "values": {"band_gap_eV": 3.32, "gap_type": "direct", "least_direct_gap_eV": 3.32, "sizes_of_the_largest_moments_within_atomic_spheres_μB": {"Mn": 4.21}}, "structure": {"cell": {"a": 10.498, "b": 5.771, "c": 4.881, "beta": 109.36}, "sites": [["Mn", "4i", 0.2809, 0, 0.8461], ["Ge", "2a", 0, 0, 0], ["Ge", "4h", 0, 0.2629, 0.5], ["O", "4i", 0.1007, 0, 0.4046], ["O", "4i", 0.3935, 0, 0.5618], ["O", "8j", 0.1067, 0.2236, 0.8926]], "relaxed_in": "r²SCAN+U (U = 1.7 eV on Mn)", "starting_structure": "a calculated one from the Alexandria database"}, "ground_state": {"method": "r²SCAN+U", "program": "dft", "energy_above_hull_meV_per_atom": 4, "band_gap_eV": 2.29, "magnetic_order": "antiferromagnetic"}, "run_times": {"this_property": ["HSE06 single point with band energies (26 atoms, 30 k-points, bands at 4 k-points, spin-polarised): 47 s on 16 vCPUs (AMD EPYC)."]}}